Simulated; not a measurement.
{"reaction": "[RuO₄]⁻ + H₂O + e⁻ ⇌ [RuO₃(OH)₂]²⁻", "what": "Reduction of Ru(VII) with only water's ligands, at a net charge of −1, to Ru(VI), with no proton", "about": "An equilibrium in water at 25 °C and infinite dilution, of the sort that decides what wet etches, cleans and polishes dissolve and keep in solution. A complex here has one central atom, and is given in its lowest form found, with whatever number of bound waters that has. Ions and ligands are crossed to fill series, so many of these species would really precipitate, polymerise or react further, or form too slowly to be seen, and none of that is considered.", "series": ["Reduction of M(VII) with only water's ligands, at a net charge of −1, to M(VI), with no proton", "Reduction of Ru(VII) with only water's ligands, at a net charge of q, to Ru(VI), with no proton"], "method": {"solvent": "There are two models of the water, both inside a continuum. The fuller one gives each solute 12 explicit outer waters, beyond any that are bound to its centre. The other has no outer waters. The continuum has no hydrogen bonds, and hydrates small or highly charged ions too weakly, so without outer waters a reaction that neutralises charge is often too favourable by many powers of ten.", "structures": "The learned potential OrbMol-v2, with a cheap continuum and corrections from DFT, searched the number of bound waters, the donors, the protons' places, the shape and the conformation. The lowest forms were then relaxed in B3LYP-D4 by PySCF, in C-PCM water with SMD's radii, with def2-SVP on H to F, def2-TZVP on heavier atoms (less the main groups' f functions), and diffuse functions on N, chalcogens and halogens. They were ranked by their free energy in ωB97M-V, the main method, less 8 kJ/mol for each bound water, which is our estimate of its gain from outer waters. The lowest was given outer waters, as were any close second and any likely form with one or two more bound waters, which may last only among outer ones. The lowest of those was then taken, by that method and the potential's vibrations, or by DFT's own where those were in doubt. It's used in every method. The model with no outer waters uses the form from which that cluster was begun, which needn't be its own lowest. Except under its clusters, a species is described below as it is with no outer waters.", "outer_waters": "The learned potential searched about 250 arrangements of the outer waters on that form, and B3LYP-D4 relaxed the whole of the likeliest cluster in which the solute keeps its protons and ligands. Its vibrations are from one-sided differences of DFT's forces, less the potential's estimate of their anharmonic error. A solute X has the chemical potential of X(H₂O)₁₂, less that of (H₂O)₁₂ at a twelfth of the liquid's concentration. One minimum so stands for the liquid's many arrangements. Bound waters may come off as it relaxes, which leaves more than 12 outer ones, and those further ones are subtracted at water's own chemical potential. The solute's conformation isn't searched again among the waters, so it may keep an inner hydrogen bond that they would really open. A free ligand, or an ion with only water's ligands, usually has the mean of two or three independent searches. Any CCSD(T) value with outer waters is ωB97M-V's, plus what CCSD(T) changes in the reaction without them, in which each proton is for this counted as H₃O⁺ less H₂O. There is none if a species has another form among the waters.", "free_energies": "All methods share the terms for nuclear motion: a rigid rotor with B3LYP-D4's unscaled harmonic vibrations, from differences of its forces, with Grimme's free-rotor entropy for modes under about 100 cm⁻¹. Small imaginary wavenumbers, which waters' nearly free turns often give, count as real. The terms include the spin's multiplicity and the symmetry number, which for a complex and its clusters is that of its donors on the nearest ideal polyhedron, halved if it's chiral and its ligand isn't. A linear complex has the whole molecule's, if that is larger. Other forms, conformers and orbital degeneracy aren't counted. Solutes are at 1 mol/L, and water is the pure liquid.", "stand_ins": "So it searched again, with a closed-shell element standing in for the centre, for the forms and outer waters of [RuO₄]⁻, and for the forms and outer waters of [RuO₃(OH)₂]²⁻. DFT relaxed both results with the real element, and the second was taken if it was clearly lower or a new form.", "energies": "Final energies are single points by PySCF, in the def2-TZVPD basis with density fitting, in SMD's continuum of water at 25 °C, with SMD18's radii for Br and I and at least 2 Å for each metal. Elements past Kr have def2's scalar-relativistic core potentials, and there is no other relativity, no spin–orbit coupling and no counterpoise correction. The second continuum is C-PCM, with 1.2 times the van der Waals radii (1.32 Å for H, and at least 2.4 Å for metals) and no surface tensions. The values in a vacuum are on the same structures. There most ions with two or more negative charges don't bind their last electrons, which only the basis holds in. Open shells are unrestricted. Several fillings of the centre's open shell were tried where its levels lie close.", "water": "With outer waters, a water molecule's chemical potential is the step from (H₂O)₁₂ to (H₂O)₁₃, by the means of about 16 searches of each. Without them, it's that of one molecule in the continuum, at 55.34 mol/L.", "protons": "With outer waters, the proton's chemical potential is calculated, as the step from (H₂O)₁₂ to H⁺(H₂O)₁₂. Without them it isn't calculated: its hydration free energy is −1112.5 kJ/mol, which Tissandier and colleagues derived from measurements (as given by Kelly, Cramer and Truhlar, J. Phys. Chem. B 111, 408).", "electrons": "The electron is at the standard hydrogen electrode, with H₂ gas at 1 bar calculated in the same method.", "properties": "Charges, spins and Wiberg's bond orders are of ωB97M-V's orbitals in SMD, in intrinsic atomic orbitals that are built on the free atoms' Hartree–Fock orbitals. The frontier levels are that calculation's too, where the lowest empty one is often a diffuse state, and the dipole is about the centre of mass.", "tests": "Of 464 species that were searched again with twice the starts, 13 came out over 14 kJ/mol lower with outer waters, which is 2.5 powers of ten in a constant, and 13 as much higher. The largest fall was 25 kJ/mol. Of 925 searches of outer waters on ions that had several, 1 ended over 25 kJ/mol above their middle one, or the lower of two. Such a stray is left out, but wouldn't be noticed in a complex with a ligand, which nearly always has only one. In 189 reactions with no outer waters, ωB97M-V/def2-QZVPPD was 2.9 kJ/mol from the main method on average (4.2% of their free energies' mean size). In 189 reactions with no outer waters, ωB97M-V by Psi4 was 0.9 kJ/mol from the main method on average (1.3% of their free energies' mean size).", "runs": "The runs below include those on rival forms, whose warnings needn't apply to the forms that are used."}, "results": [{"model": "with 12 outer waters", "equation": "[RuO₄]⁻ + H₂O + e⁻ ⇌ [RuO₃(OH)₂]²⁻", "known_error": "Against 76 potentials that were measured, or follow from measured constants, ωB97M-V's values with 12 outer waters were 0.20 V off on average (34% of their mean size), with a mean error of +0.12. The other methods' average misses were: PBE0-D3(BJ) 0.19, r²SCAN-D4 0.31, CCSD(T) 0.08 (on 12). Between like-charged cases that differ only in the ion or the ligand, the 104 changes were off by 35% of their measured mean size, and 96% of the 83 of 0.2 V or more had the right sign. Within one oxidation state, the 46 changes were off by 14% of their measured mean size, and 100% of the 35 of 0.2 V or more had the right sign. The check of ωB97M-V, whose marks were 0.3 V, 50% and 85%, was passed. For the 4 with this case's charges, the mean error was +0.44. For the 47 with only water's ligands, the mean error was +0.14, with a standard deviation of 0.27. Too few have this ion to give an error for those.", "scatter": "Independent searches of one solute's outer waters scatter by about 6 kJ/mol, which here is a standard deviation of about 0.05 in the value.", "standard potential against the hydrogen electrode, in V": {"ωB97M-V": 1.18, "PBE0-D3(BJ)": 0.95, "r²SCAN-D4": 0.7}, "agreement": "The 3 methods agree in sign, and span 0.48, or 41% of ωB97M-V's value. They share the structures and the model of the water, whose errors aren't in that spread."}, {"model": "with no outer waters", "equation": "[RuO₄]⁻ + H₂O + e⁻ ⇌ [RuO₃(OH)₂]²⁻", "known_error": "Against 76 potentials that were measured, or follow from measured constants, ωB97M-V's values with no outer waters were 0.47 V off on average (83% of their mean size), with a mean error of +0.43. The other methods' average misses were: PBE0-D3(BJ) 0.36, r²SCAN-D4 0.27, LC-ωPBE-D3(BJ) 0.44, CCSD(T) 0.29 (on 12). Between like-charged cases that differ only in the ion or the ligand, the 104 changes were off by 29% of their measured mean size, and 99% of the 83 of 0.2 V or more had the right sign. Within one oxidation state, the 46 changes were off by 18% of their measured mean size, and 100% of the 35 of 0.2 V or more had the right sign. The check of ωB97M-V, whose marks were 0.3 V, 50% and 85%, was missed. For the 4 with this case's charges, the mean error was +0.18. For the 47 with only water's ligands, the mean error was +0.43, with a standard deviation of 0.37. Too few have this ion to give an error for those.", "standard potential against the hydrogen electrode, in V": {"ωB97M-V": 0.64, "PBE0-D3(BJ)": 0.24, "r²SCAN-D4": -0.03, "LC-ωPBE-D3(BJ)": 0.51}, "agreement": "The 4 methods differ in sign, and span 0.67, or 105% of ωB97M-V's value. They share the structures and the model of the water, whose errors aren't in that spread.", "in_another_continuum": {"ωB97M-V in C-PCM": 0.31}}], "free_energy's_parts_kJ_per_mol, with H₂ as the reductant": {"ωB97M-V energy in a vacuum": 1705.8, "ωB97M-V SMD solvation": -664.7, "the protons' cited hydration": -1112.5, "B3LYP-D4 nuclear motion, with spin and symmetry": 9.3, "total with no outer waters": -62.2, "ωB97M-V change to the model with outer waters": -51.5, "total with 12 outer waters": -113.7}, "species": [{"species": "[RuO₄]⁻", "spin": "doublet", "spins_tried": ["doublet"], "ωB97M-V_⟨S²⟩": 0.757, "coordination_number": 4, "shape": "tetrahedral", "bonds_to_the_centre": [{"donor": "O", "B3LYP-D4_lengths_Å": [1.723, 1.723, 1.724, 1.724], "ωB97M-V_bond_orders": [1.24, 1.24, 1.24, 1.24]}], "ωB97M-V_charges_e": {"Ru": 1.95, "O, on average": -0.74}, "ωB97M-V_spin_on_the_centre": 0.53, "ωB97M-V_levels_eV": {"highest filled": -8.654, "lowest empty": -1.601}, "ωB97M-V_dipole_D": 0.01, "ωB97M-V_SMD_solvation_energy_kJ_per_mol": -239.5, "B3LYP-D4_zero_point_energy_kJ_per_mol": 28.2, "B3LYP-D4_symmetric_stretch_of_the_bonds_to_the_centre_cm⁻¹": 905, "symmetry_number": 12, "searched": {"relaxations by the learned potential": 660, "constitutions ranked by DFT": 13, "forms that DFT began to relax": 14}, "B3LYP-D4_harmonic_wavenumbers_cm⁻¹": "193 212 258 307 309 810 862 863 906", "B3LYP-D4_atoms_Å": "Ru 0.000 0.000 0.000; O -1.722 0.058 -0.054; O 0.449 -1.283 1.060; O 0.706 1.450 0.608; O 0.566 -0.225 -1.612", "its_clusters_with_outer_waters": [{"hydrogen_bonds_given_to_the_outer_waters": 0, "hydrogen_bonds_taken_from_them": 5, "ωB97M-V_charge_on_them_e": -0.21, "B3LYP-D4_bonds_to_the_centre_Å": {"O": [1.716, 1.721, 1.725, 1.73]}, "ωB97M-V_chemical_potential_less_that_with_no_outer_waters_kJ_per_mol": 26.3}, {"hydrogen_bonds_given_to_the_outer_waters": 0, "hydrogen_bonds_taken_from_them": 6, "ωB97M-V_charge_on_them_e": -0.25, "B3LYP-D4_bonds_to_the_centre_Å": {"O": [1.718, 1.718, 1.726, 1.727]}, "ωB97M-V_chemical_potential_less_that_with_no_outer_waters_kJ_per_mol": 21.9}, {"hydrogen_bonds_given_to_the_outer_waters": 0, "hydrogen_bonds_taken_from_them": 5, "ωB97M-V_charge_on_them_e": -0.23, "B3LYP-D4_bonds_to_the_centre_Å": {"O": [1.718, 1.72, 1.722, 1.73]}, "ωB97M-V_chemical_potential_less_that_with_no_outer_waters_kJ_per_mol": 19.3}], "the_first_cluster's_B3LYP-D4_atoms_Å": "Ru 0.000 0.000 0.000; O -1.681 -0.409 0.033; O 0.680 -0.286 1.555; O 0.228 1.674 -0.347; O 0.721 -0.958 -1.227; O -0.258 1.426 6.096; H -0.471 0.928 5.277; H -0.739 2.273 5.972; O -1.136 0.293 3.659; H -0.463 0.096 2.976; H -1.527 1.164 3.393; O -1.791 3.733 5.496; H -1.284 4.547 5.356; H -2.045 3.430 4.590; O -5.482 -1.383 -2.302; H -5.926 -1.686 -3.108; H -5.581 -0.398 -2.306; O -2.423 2.646 3.063; H -2.144 3.016 2.195; H -3.301 2.225 2.889; O -3.675 1.576 -0.200; H -3.117 2.372 -0.046; H -3.026 0.842 -0.201; O -1.744 3.449 0.498; H -1.578 4.355 0.197; H -0.983 2.912 0.181; O -2.716 -1.419 -2.458; H -2.452 -0.966 -1.636; H -3.699 -1.478 -2.411; O -4.698 1.235 2.381; H -4.453 1.322 1.431; H -4.339 0.355 2.644; O -3.419 -1.139 3.105; H -2.563 -0.708 3.352; H -3.740 -1.551 3.921; O -0.752 -3.359 -2.069; H -0.099 -2.724 -1.725; H -1.532 -2.789 -2.258; O -5.547 1.358 -2.162; H -4.833 1.502 -1.491; H -5.204 1.746 -2.982"}, {"species": "[RuO₃(OH)₂]²⁻", "spin": "triplet", "spins_tried": ["triplet", "singlet"], "ωB97M-V_⟨S²⟩": 2.011, "coordination_number": 5, "shape": "trigonal bipyramidal", "opposite_each_other": ["OH and OH"], "bonds_to_the_centre": [{"donor": "O", "B3LYP-D4_lengths_Å": [1.752, 1.753, 1.753], "ωB97M-V_bond_orders": [1.24, 1.23, 1.23]}, {"donor": "OH", "B3LYP-D4_lengths_Å": [2.05, 2.051], "ωB97M-V_bond_orders": [0.41, 0.41]}], "ωB97M-V_charges_e": {"Ru": 1.82, "OH, on average": -0.65, "O, on average": -0.84}, "ωB97M-V_spin_on_the_centre": 1.15, "most_positive_proton": {"on": "O", "ωB97M-V_charge_e": 0.366, "B3LYP-D4_bond_length_Å": 0.969}, "ωB97M-V_levels_eV": {"highest filled": -8.735, "lowest empty": -0.269}, "ωB97M-V_dipole_D": 3.68, "ωB97M-V_SMD_solvation_energy_kJ_per_mol": -935.0, "B3LYP-D4_zero_point_energy_kJ_per_mol": 89.5, "symmetry_number": 6, "searched": {"relaxations by the learned potential": 1188, "constitutions ranked by DFT": 33, "forms that DFT began to relax": 36}, "other_forms": [{"form": "[RuO₄]²⁻", "spin": "triplet", "shape": "tetrahedral", "donors": {"O": 4}, "free_energy_above_it_with_no_outer_waters_kJ_per_mol": {"ωB97M-V": 16.9, "PBE0-D3(BJ)": 10.6, "r²SCAN-D4": 16.2, "LC-ωPBE-D3(BJ)": 16.9}}, {"form": "[RuO₃(OH)₂]²⁻", "spin": "singlet", "shape": "trigonal bipyramidal", "donors": {"OH": 2, "O": 3}, "free_energy_above_it_with_no_outer_waters_kJ_per_mol": {"ωB97M-V": 58.6, "PBE0-D3(BJ)": 65.5, "r²SCAN-D4": 63.6, "LC-ωPBE-D3(BJ)": 69.9}}], "B3LYP-D4_harmonic_wavenumbers_cm⁻¹": "127 171 213 253 290 292 296 317 323 432 461 808 812 845 857 890 3790 3791", "B3LYP-D4_atoms_Å": "Ru 0.000 0.000 0.000; O -1.242 -0.847 1.394; O 1.350 0.702 -1.375; O -1.265 -0.048 -1.212; O 0.157 1.455 0.963; O 1.077 -1.361 0.247; H -2.025 -0.283 1.483; H 0.990 1.511 -1.767", "its_clusters_with_outer_waters": [{"hydrogen_bonds_given_to_the_outer_waters": 1, "hydrogen_bonds_taken_from_them": 10, "ωB97M-V_charge_on_them_e": -0.68, "B3LYP-D4_bonds_to_the_centre_Å": {"O": [1.732, 1.762, 1.762], "OH": [2.033, 2.052]}, "ωB97M-V_chemical_potential_less_that_with_no_outer_waters_kJ_per_mol": -29.0}, {"hydrogen_bonds_given_to_the_outer_waters": 1, "hydrogen_bonds_taken_from_them": 8, "ωB97M-V_charge_on_them_e": -0.59, "B3LYP-D4_bonds_to_the_centre_Å": {"O": [1.735, 1.758, 1.762], "OH": [2.025, 2.056]}, "ωB97M-V_chemical_potential_less_that_with_no_outer_waters_kJ_per_mol": -23.0}, {"hydrogen_bonds_given_to_the_outer_waters": 1, "hydrogen_bonds_taken_from_them": 9, "ωB97M-V_charge_on_them_e": -0.64, "B3LYP-D4_bonds_to_the_centre_Å": {"O": [1.731, 1.754, 1.771], "OH": [2.029, 2.057]}, "ωB97M-V_chemical_potential_less_that_with_no_outer_waters_kJ_per_mol": -29.2}], "the_first_cluster's_B3LYP-D4_atoms_Å": "Ru 0.000 0.000 0.000; O -1.275 -0.158 1.600; O 1.255 0.100 -1.596; O -1.292 -0.289 -1.117; O 0.392 1.655 0.460; O 0.895 -1.353 0.688; H -1.892 0.590 1.578; H 2.175 0.235 -1.297; O 0.003 2.814 2.972; H 0.025 1.971 3.478; H 0.094 2.498 2.047; O 0.648 3.723 -1.359; H 0.684 3.204 -2.196; H 0.498 3.027 -0.680; O 2.558 -0.490 2.794; H 2.852 0.356 2.392; H 2.026 -0.894 2.076; O 0.711 1.905 -3.463; H 1.490 1.951 -4.036; H 0.928 1.200 -2.783; O -0.474 -3.810 0.700; H -1.333 -3.437 0.998; H 0.093 -3.013 0.650; O 3.114 1.817 1.175; H 3.513 1.218 0.503; H 2.157 1.804 0.953; O 3.271 4.177 -0.466; H 3.332 3.419 0.151; H 2.366 4.082 -0.845; O -2.726 -2.395 1.581; H -3.388 -2.294 0.881; H -2.211 -1.535 1.573; O 0.053 0.159 3.945; H 0.976 -0.059 3.688; H -0.461 -0.013 3.111; O 1.552 -2.251 -2.828; H 1.392 -1.350 -2.422; H 1.987 -2.072 -3.675; O 4.031 0.052 -0.729; H 3.849 -0.920 -0.654; H 4.726 0.151 -1.395; O 3.100 -2.513 -0.496; H 2.707 -2.596 -1.393; H 2.342 -2.155 0.023"}], "run_times": ["a search by a learned potential (OrbMol-v2, with a cheap continuum), with single points by B3LYP-D4 in C-PCM water in PySCF, 4 runs (3 to 11 atoms): 18 to 93 s each on 8 vCPUs (AMD EPYC).", "relaxation of the likeliest forms by B3LYP-D4 in C-PCM water, in PySCF, 9 runs (8 to 11 atoms): 51 to 625 s each on 8 vCPUs (AMD EPYC, Intel Xeon).", "a search by a learned potential (OrbMol-v2, with a cheap continuum), with single points and forces by B3LYP-D4 in C-PCM water in PySCF, 5 runs (8 to 14 atoms): 59 to 113 s each on 8 vCPUs (AMD EPYC, Intel Xeon).", "a search by a learned potential (OrbMol-v2, with a cheap continuum and a closed-shell stand-in for the centre), with single points and forces by B3LYP-D4 in C-PCM water in PySCF, 6 runs (8 to 11 atoms): 58 to 97 s each on 8 vCPUs (AMD EPYC, Intel Xeon).", "relaxation of the likeliest forms by B3LYP-D4 in C-PCM water, in PySCF, 4 runs (3 to 8 atoms): 17 to 435 s each on 4 vCPUs (AMD EPYC, Intel Xeon).", "vibrations by B3LYP-D4 in C-PCM water, in PySCF, 6 runs (2 to 8 atoms): 5 to 190 s each on 4 vCPUs (AMD EPYC, Intel Xeon).", "def2-TZVPD single points in PySCF, in four functionals in SMD water, and in ωB97M-V also in C-PCM and a vacuum, 12 runs (2 to 11 atoms): 5 to 701 s each on 4 vCPUs (AMD EPYC, Intel Xeon).", "a search for forms with more bound waters by a learned potential (OrbMol-v2, with a cheap continuum), with single points by B3LYP-D4 in C-PCM water in PySCF, 2 runs (8 to 11 atoms): 34 to 41 s each on 8 vCPUs (AMD EPYC).", "a search of outer waters by a learned potential (OrbMol-v2, with a cheap continuum), 6 runs (41 to 44 atoms): 451 to 960 s each on 32 vCPUs (AMD EPYC, Intel Xeon).", "relaxation with outer waters by B3LYP-D4 in C-PCM water, in PySCF, 12 runs (41 to 44 atoms): 1,203 to 4,247 s each on 16 vCPUs (AMD EPYC, Intel Xeon).", "a search of outer waters by a learned potential (OrbMol-v2, with a cheap continuum), with a closed-shell stand-in for the centre, 6 runs (41 to 44 atoms): 388 to 1,114 s each on 32 vCPUs (AMD EPYC, Intel Xeon).", "vibrations with outer waters by B3LYP-D4 in C-PCM water, in PySCF, 12 runs (41 to 44 atoms): 1,006 to 1,575 s each on 32 vCPUs (AMD EPYC, Intel Xeon).", "def2-TZVPD single points in PySCF, in three functionals in SMD water, 6 runs (41 to 44 atoms): 953 to 1,079 s each on 16 vCPUs (AMD EPYC, Intel Xeon).", "relaxation by B3LYP-D4 in C-PCM water, in PySCF (2 atoms): 17 s on 4 vCPUs (AMD EPYC)."]}